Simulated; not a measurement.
{"formula": "Cu2MgO4", "space_group": "I4_1/a", "property": "point defect", "of": {"defect": "Cr on Mg's site"}, "method": {"name": "HSE06 supercell at one k-point, with the atoms held where r²SCAN left them after a search in PBEsol, and corrected for its size", "program": "VASP 6.6.1, with our DFT code for the band gap and the permittivities, and pydefect 0.10.1 for the correction", "known_error": "Twelve levels of V to Ni in five semiconductors, none an oxide or halide, lay 0.2 eV too near the valence band on average and up to 0.75."}, "notes": ["Charges from +4 to 0 were calculated, in a supercell of 84 atoms whose images lie 9.7 Å apart. There, at one mean-value k-point, away from Γ, VASP relaxed 28 defect structures with PBEsol, and then, with r²SCAN, the best at each charge that the defect held. A relaxation stops, often at its first step in the second functional, once it is predicted to gain under 4 meV more in the first or 8 meV in the second, and that gain is counted. One that runs out of steps may have up to 50 meV left. The size correction (after Kumagai and Oba) uses a static permittivity of 11 to 24 by axis.", "Only the nearest neighbours are listed, so longer bonds may be left out.", "The remaining notes are on the crystal's structure and ground state.", "In our tests on oxides and fluorides of Cu or Ag that is beyond divalent, the gap in r²SCAN was typically 45 to 65% narrower than HSE06's, which may itself be too wide."], "caution": "Some of these results are doubtful; see the notes after them.", "structure": {"origin_choice": 2, "cell": {"a": 5.368, "c": 9.313}, "sites": [["Cu", "8c", 0, 0, 0], ["Mg", "4b", 0, 0.25, 0.625], ["O", "16f", 0.1569, 0.0468, 0.8272]], "relaxed_in": "r²SCAN", "starting_structure": "a calculated one from the Alexandria database"}, "values": {"host_band_gap_eV": 2.12, "stable_charges": [2, 1, 0], "further_charges_may_be_stable": true, "transition_levels": [{"charges": "+2/+1", "above_valence_band_eV": 1.18, "below_conduction_band_eV": 0.94}, {"charges": "+1/0", "above_valence_band_eV": null, "below_conduction_band_eV": null}]}, "ground_state": {"method": "r²SCAN", "program": "our DFT code", "energy_above_hull_meV_per_atom": 12, "magnetic_order": "none"}, "notes_on_the_results": {"notes": ["VASP then ran HSE06 on six of the defect's structures and on the perfect cell, with the atoms held. Those are the states that were stable in r²SCAN or might become so, with any other spin that lay lowest in PBEsol but that neither of the two could hold, and the hybrid hasn't tested any other charge. The valence-band top is the perfect cell's highest level, moved by r²SCAN's step from its k-point to the true top, and the gap of 2.1 eV is HSE06's by our DFT code.", "A carrier is widely spread in the hybrid. In so small a cell its exchange with itself and the size correction then make its level too deep, so that isn't settled.", "As the Fermi level rises through the gap, the defect's charge goes from +2 to +1, then 0. (+2/+1) lies 1.18 eV above the valence-band top and 0.94 eV below the conduction-band bottom. (+1/0) isn't settled, and came out 1.72 eV above the valence-band top and 0.40 eV below the conduction-band bottom. No negative state was found to be stable in the gap.", "Counting from the valence-band top, the study from r²SCAN's energies, in the same gap, has (+3/+2) at 0.29 eV; (+2/+1) at 1.71 eV; (+1/0) not settled. Not all of that study's levels are settled.", "At a charge of +2, with two unpaired electrons and 79% of the atoms' spin on one Cr, it has 7 O at 1.98 to 2.51 Å, where Mg had 8 O at 2.19 to 2.33 Å (of which 1 O is now 2.55 Å away), and lies 0.3 Å off the site. At a charge of +1, with three unpaired electrons and 65% of the atoms' spin on one Cr, it has 8 O at 1.97 to 2.51 Å, where Mg had 8 O at 2.19 to 2.33 Å. At a charge of 0, with two unpaired electrons and 48% of the atoms' spin on one Cr, it has 8 O at 1.94 to 2.49 Å, where Mg had 8 O at 2.19 to 2.33 Å.", "At a charge of 0, HSE06 leaves a force of 1.3 eV/Å, net of any in the perfect cell, on an atom, so that state might gain up to some tenths of an eV by relaxing. At a charge of 0 a carrier has a wide orbital, which in so small a cell gains up to 0.16 eV too much by exchange with itself, so it may be bound that much less.", "Where Cr has a partly filled d or f shell, its levels are less sure, since its structures and spins come from semilocal functionals, and a hybrid too can misplace such a shell. No run was made at a negative charge, since the search stops where PBEsol shows no level of the defect's own for more electrons, so such a state isn't ruled out."]}, "run_times": {"this_property": ["Our DFT code, r²SCAN single point (14 atoms, 75 k-points): 3 s on 4 vCPUs (AMD EPYC).", "Our DFT code, HSE06 single point with band energies (14 atoms, 5×5×5 k-mesh, bands at 1 k-point): 47 s on 16 vCPUs (Intel Xeon).", "Our DFT code, r²SCAN single point with band energies (14 atoms, 128 k-points, bands at 4 k-points): 4 s on 4 vCPUs (AMD EPYC).", "Our DFT code, r²SCAN DFPT Γ-point phonons, permittivity and Born charges with their ground state (14 atoms, 6×6×6 k-mesh, further k-points of its own for the field's response): 47 s on 16 vCPUs (AMD EPYC).", "pydefect, finite-size charge corrections, 31 runs: 2 to 3 s each on 4 vCPUs, summing to 71 s.", "Its runs, timed or not, include those on the perfect crystal, and the semilocal search for the defect's structures."]}}